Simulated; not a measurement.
{"formula": "CsLiYI5", "space_group": "C2/c", "property": "electric field gradients and quadrupole couplings", "method": {"name": "r²SCAN+rVV10", "program": "dft", "known_error": "In our tests on 74 crystals, 83 quadrupole couplings of various elements lay typically 10% from the measured ones, and within 25% four times in five, though small ones can be far off."}, "notes": ["The gradients are for atoms at rest. Vzz is the tensor's principal value of largest size. A coupling is the size of eQVzz/h, for the isotope's tabulated quadrupole moment Q (Stone, IAEA, INDC(NDS)-0833, 2021). A site's number counts its element's sites in the structure's order.", "Spin–orbit coupling is left out, which can move the gradients at and beside I. In our tests it moved some heavy elements' by next to nothing, and Bi's in Bi₂Se₃ by over half.", "The remaining notes are on the crystal's structure and ground state.", "The gap of a halide in r²SCAN+rVV10 is typically 25 to 35% too narrow, by our tests.", "With spin–orbit coupling a gap in r²SCAN+rVV10 is usually too narrow, so it needn't be nearer the real one than the gap without."], "structure": {"cell": {"a": 9.925, "b": 13.484, "c": 11.141, "beta": 109.72}, "sites": [["Cs", "4e", 0, 0.3617, 0.25], ["Li", "4e", 0, 0.6866, 0.25], ["Y", "4a", 0, 0, 0], ["I", "4e", 0, 0.0831, 0.25], ["I", "8f", 0.1142, 0.201, 0.6052], ["I", "8f", 0.1984, 0.4222, 0.9519]], "relaxed_in": "r²SCAN+rVV10", "starting_structure": "a calculated one from the Alexandria database"}, "values": {"sites": {"Cs": {"Vzz_1e21_V_per_m2": 6.03, "asymmetry": 0.61, "isotope": "133Cs", "quadrupole_coupling_size_MHz": 0.5, "highest_NQR_line_MHz": 0.103}, "Li": {"Vzz_1e21_V_per_m2": -0.028, "asymmetry": 0.39, "isotope": "7Li", "quadrupole_coupling_size_MHz": 0.027, "highest_NQR_line_MHz": 0.014}, "Y": {"Vzz_1e21_V_per_m2": 1.71, "asymmetry": 0.8}, "I1": {"Vzz_1e21_V_per_m2": 20.5, "asymmetry": 0.47, "Vzz_axis": "along c", "isotope": "127I", "quadrupole_coupling_size_MHz": 342, "highest_NQR_line_MHz": 98.5}, "I2": {"Vzz_1e21_V_per_m2": 16.7, "asymmetry": 0.19, "Vzz_axis": "towards a neighbouring Y", "isotope": "127I", "quadrupole_coupling_size_MHz": 278, "highest_NQR_line_MHz": 82.9}, "I3": {"Vzz_1e21_V_per_m2": 17.4, "asymmetry": 0.46, "Vzz_axis": "at 34° to its shortest bond (to Li)", "isotope": "127I", "quadrupole_coupling_size_MHz": 290, "highest_NQR_line_MHz": 83.7}}}, "ground_state": {"method": "r²SCAN+rVV10", "program": "dft", "energy_above_hull_meV_per_atom": 45, "magnetic_order": "none"}, "notes_on_the_results": {"notes": ["By Löwdin's projections, I1's p orbital along the axis of Vzz holds 1.68 electrons, and the two across it 1.82 each on average; I2's p orbital along the axis of Vzz holds 1.75 electrons, and the two across it 1.85 each on average; I3's p orbital along the axis of Vzz holds 1.75 electrons, and the two across it 1.86 each on average. These counts move charge from anions to cations, so they compare only between sites with like neighbours, and to about 0.03 electron. In our tests an imbalance of under 0.2 electron followed the gradient poorly."]}, "run_times": {"this_property": ["r²SCAN+rVV10 single point with electric field gradients (16 atoms, 63 k-points): 10 s on 16 vCPUs (AMD EPYC).", "r²SCAN+rVV10 single point (16 atoms, 63 k-points): 34 s on 16 vCPUs (Intel Xeon).", "Together these used 12 vCPU-minutes."]}}